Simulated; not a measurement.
{"formula": "Ca3VN3", "space_group": "Cmcm", "property": "orbital make-up of the electronic states", "method": {"name": "r²SCAN, with Löwdin's projections of the states", "program": "our DFT code", "known_error": "In our tests on 61 crystals, our DFT code and VASP agreed within 0.05 eV on a centre and 1 point on a share nine times in ten, but another choice of orbitals often changes a share by 10 to 60% of itself, and typically moves a centre by 0.1 eV, or by 0.3 for an early metal's d and 0.7 for a metal's p."}, "notes": ["Our DFT code projects the states on free atoms' orbitals, made orthogonal by Löwdin's method, and our own script averages over energy, so counts and shares are approximate.", "A shell's centre is the mean energy of the middle 80% of its filled states, over all its element's atoms, and its marks are the means around their 10% and 90% points. Its count includes its share of the bonds, so a formally empty shell has one too.", "What a shell has below the lowest energy that is counted, as in the 2s bands of N, O and F, is left out, so its count can be short.", "Energies are from the valence-band top, and states are counted down to −12 eV. A shell may have gaps between its marks, so its centre is a mean and needn't be a level. Weight in a distant band can pull a mark far out, and the centre too.", "The shares of the highest filled and the lowest empty state are means over any states that are degenerate with them. Those within 0.3 eV can differ, since a flatter band nearby can outweigh that state.", "The rest of the states lies in shells that aren't named, such as most elements' outer s, or in no orbital, as between the atoms. Most metals' empty p shells aren't projected on, so their neighbours' counts and shares take in part of that weight.", "The empty d shell of Ca is projected on for the shares, and not for the counts.", "The d shell of Ca is wide enough to take in part of the neighbours' states, so its weight in the filled states can be too high."], "structure": {"cell": {"a": 8.489, "b": 10.33, "c": 5.053}, "sites": [["Ca", "4c", 0, 0.1082, 0.25], ["Ca", "8g", 0.2139, 0.3848, 0.25], ["V", "4c", 0, 0.6973, 0.25], ["N", "4c", 0, 0.8728, 0.25], ["N", "8g", 0.1928, 0.6241, 0.25]], "relaxed_in": "r²SCAN", "starting_structure": "a measured one from the Crystallography Open Database"}, "values": {"filled_shells": {"V 3d": {"electrons_per_atom": 3.5, "centre_eV": -2.33, "lower_mark_eV": -3.8, "upper_mark_eV": -0.2}, "N 2p": {"electrons_per_atom": 4.5, "centre_eV": -2.67, "lower_mark_eV": -3.8, "upper_mark_eV": -1.6}}, "shares_within_0.3_eV_of_the_valence_band_top_percent": {"V 3d": 61, "Ca 3d": 21, "N 2p": 2, "the rest": 17}, "shares_within_0.3_eV_of_the_conduction_band_bottom_percent": {"Ca 3d": 52, "V 3d": 28, "N 2p": 7, "the rest": 13}, "shares_of_the_highest_filled_state_percent": {"V 3d": 65, "Ca 3d": 20, "N 2p": 1, "the rest": 14}, "shares_of_the_lowest_empty_state_percent": {"Ca 3d": 57, "V 3d": 34, "N 2p": 8, "the rest": 2}}, "ground_state": {"method": "r²SCAN", "program": "our DFT code", "energy_above_hull_meV_per_atom": 0, "magnetic_order": "none"}, "notes_on_the_results": {"notes": ["The remaining notes are on the crystal's structure and ground state.", "At its size, the gap in r²SCAN is typically 20 to 40% too narrow, by our tests, and can be under half the real one."]}, "run_times": {"this_property": ["Our DFT code, r²SCAN single point with density of states, 2 runs (14 atoms, 80 k-points, 891-point k-mesh for the density of states): 10 to 20 s each on 16 vCPUs.", "Of these, the runs added for the analysis of the shells used 5.3 vCPU-minutes.", "Of these, the runs added for the analysis of the band edges used 2.7 vCPU-minutes."]}}